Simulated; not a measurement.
{"material": "amorphous In₂O₃", "defect": "Mn in place of In", "method": "These results are calculated by density functional theory, in the hybrid HSE06 unless a key names another functional. The film is modelled by 6 periodic cells, with no surface, which were chosen from 8 for a low energy and a wide gap. First the learned potential PET-MAD-S 1.6 quenched them from the melt at about 60 K/ps, with springs to keep hot anions from pairing. r²SCAN then aged each by keeping whichever of over 100 local disturbances lowered it, and r²SCAN+rVV10 relaxed it to zero stress. Plain r²SCAN then relaxed its atoms once more. Each site is a random In atom of a cell. The film only relaxes about the defect, and isn't melted or annealed with it, so an impurity that was there during growth may be bonded otherwise. Our plane-wave PAW DFT code relaxed each charge at fixed volume and spin, first in r²SCAN (500 eV) from distorted starts and from the neighbouring charges' structures, and then in HSE06 (450 eV) from the best of those, and at some sites also from the bond that two holes make in the cell with nothing added, at the k-point (¼, ¼, ¼), with Γ too for the band edges. Spin–orbit coupling and zero-point motion are left out. Charged cells have Kumagai and Oba's correction, and vertical levels that of Gake et al., both in our own code, with the film's dielectric constants from perturbation theory in r²SCAN, at Γ in one to three of its cells. A carrier that is trapped away from the defect gets a point charge of its own, even in a neutral cell. Where such a neutral has one pair and no spin, the defect's point charge is shifted by the dipole of the ions' moves. With a distant carrier the correction is rough, and can be off by more than the error stated below.", "known_error": "In our tests, mostly on vacancies, H and main-group guests in oxides and nitrides, a site's thermodynamic level in HSE06 moved by 0.05 eV in VASP at the same structures (root mean square), by 0.2 in a cell four times as large, and by 0.2 with 60% more starts, which moved a mean of six sites by 0.1. Most hardly moved, and a few by 1 eV or more. Those starts moved HSE06's vertical levels by 0.4 eV, and formation energies in both HSE06 and r²SCAN by 0.2, apart from two sites in Si₃N₄. Where we compared them, HSE06's gaps of such cells lay from about 1.5 eV under measured ones (SiO₂ and AlN) to about 1 over (Nb₂O₅), so whether a level near an edge is in a real film's gap isn't settled.", "check_against_measurements": "In HSE06, eleven vertical levels in amorphous oxides were 0.9 eV from measured absorption, photoemission and detrapping energies (root mean square), which misses our bar of 0.6, though an absorption also has the attraction that these leave out. The error in a change was 1.2 eV, against 2.1 for predicting none. HSE06's thermodynamic levels in two silicate glasses failed against redox potentials in melts: under 80% of pairs were in order, and changes were worse than predicting none. A melt compensates each charge and these cells don't, and the errors follow the defect's charge, by about 1 eV for each unit.", "definitions": "A level is the Fermi level at which two relaxed charges are equal in energy, whatever barrier lies between them. A vertical level keeps the atoms of its first charge, and has no attraction between electron and hole. Each method's edges are its own highest filled and lowest empty levels of the same cell with nothing added. They can be tail states, and they and the film's own traps can lie on the miscoordinated atoms that a fast quench leaves. U is the level at which a charge gains an electron less that at which it loses one. It is given only at sites where every carrier is on or beside the defect, and the spin on the Mn changes in both steps with no bond between anions made or broken, so its mean needn't be the difference of the mean levels. A carrier counts as spread if under about half of it lies in a sphere of 15 atoms' volume. So small a cell can't hold a shallow, hydrogen-like state. A state with no unpaired electron is spin-restricted. Each method has its own state of each charge, which is the lowest that it found before any correction, except that one with a spread carrier has to be 0.7 eV lower to count, and one with a carrier trapped elsewhere 0.5 eV. Charges that weren't tried can be lower, as the film itself can trap further carriers. A bond is any contact within 0.45 Å of the covalent radii's sum that no third atom bridges at over 80°. But two cations, or two anions, that have two N or O neighbours in common count as bonded only if they share a filled orbital near the gap. Formation energies have the Fermi level at the method's own valence edge, and exchange atoms with δ-Mn and tetragonal In. They leave out what the glass itself gained, where undoing the defect shows a gain. If the Mn held all the change, its formal valence would be the charge plus 3.", "charges_tried": ["+2", "+1", "0", "−1"], "sites": 6, "levels": [{"charges": "+2/+1", "above_valence_edge_in_hse06_ev": null, "below_conduction_edge_in_hse06_ev": null, "above_valence_edge_by_site_in_hse06_ev": [0.45, 0.52, 0.84, 2.13, null, 0.63], "above_valence_edge_where_all_carriers_are_on_or_beside_the_defect_in_hse06_ev": null, "above_valence_edge_in_r2scan_ev": null, "notes_on_hse06": ["At 3 of the 6 sites the spin changes on the atoms beside the Mn, and hardly on the Mn itself.", "At 1 of the 6 sites it lies above the conduction edge, so charge +1 is at best metastable.", "At 1 of the 6 sites a carrier lies mainly on the film's atoms beyond the defect's first neighbours at charge +2, in a trap that the film has anyway or that the defect made.", "At 1 of the 6 sites there is no value, as at charge +2 two holes may do better in the bond that they make in the cell with nothing added, which the search didn't settle."]}, {"charges": "+1/0", "above_valence_edge_in_hse06_ev": {"mean": 1.5, "standard_deviation": 0.24, "sites": 6}, "below_conduction_edge_in_hse06_ev": {"mean": 0.62, "standard_deviation": 0.3, "sites": 6}, "above_valence_edge_by_site_in_hse06_ev": [1.64, 1.21, 1.64, 1.49, 1.23, 1.79], "above_valence_edge_in_r2scan_ev": {"mean": 1.32, "standard_deviation": 0.19, "sites": 6}}, {"charges": "0/−1", "above_valence_edge_in_hse06_ev": {"mean": 2.71, "standard_deviation": 0.23, "sites": 6}, "below_conduction_edge_in_hse06_ev": {"mean": -0.59, "standard_deviation": 0.33, "sites": 6}, "above_valence_edge_by_site_in_hse06_ev": [2.46, 2.85, 2.45, 2.77, 2.7, 3.03], "above_valence_edge_in_r2scan_ev": {"mean": 2.18, "standard_deviation": 0.16, "sites": 3}, "notes_on_hse06": ["At all 6 sites it lies above the conduction edge, so charge −1 is at best metastable."]}, {"charges": "+2/0", "above_valence_edge_in_hse06_ev": null, "below_conduction_edge_in_hse06_ev": null, "above_valence_edge_by_site_in_hse06_ev": [1.04, 0.87, 1.24, 1.81, null, 1.21], "above_valence_edge_where_all_carriers_are_on_or_beside_the_defect_in_hse06_ev": null, "above_valence_edge_in_r2scan_ev": null, "notes_on_hse06": ["At 1 of the 6 sites a carrier lies mainly on the film's atoms beyond the defect's first neighbours at charge +2, in a trap that the film has anyway or that the defect made.", "At 1 of the 6 sites there is no value, as at charge +2 two holes may do better in the bond that they make in the cell with nothing added, which the search didn't settle."]}], "vertical_levels": [{"from_charge": "+2", "to_charge": "+1", "above_valence_edge_in_hse06_ev": null, "below_conduction_edge_in_hse06_ev": null, "above_valence_edge_by_site_in_hse06_ev": [1.53, 2.05, 2.27, null, null, 1.67], "notes_on_hse06": ["At 1 of the 6 sites it lies within the conduction band.", "At 2 of the 6 sites there is no value, as a carrier lay away from the defect, the orbital nearest the gap wasn't the defect's, the changed state wasn't found on it, a calculation failed, or a relaxed state is in doubt. Any mean leaves such sites out."]}, {"from_charge": "+1", "to_charge": "+2", "above_valence_edge_in_hse06_ev": {"mean": -0.38, "standard_deviation": 0.24, "sites": 2}, "below_conduction_edge_in_hse06_ev": {"mean": 2.43, "standard_deviation": 0.04, "sites": 2}, "above_valence_edge_by_site_in_hse06_ev": [null, null, -0.21, null, null, -0.55], "notes_on_hse06": ["At 4 of the 6 sites there is no value, as a carrier lay away from the defect, the orbital nearest the gap wasn't the defect's, the changed state wasn't found on it, a calculation failed, or a relaxed state is in doubt. Any mean leaves such sites out.", "At 2 of the 6 sites it lies within the valence band."]}, {"from_charge": "+1", "to_charge": "0", "above_valence_edge_in_hse06_ev": {"mean": 2.87, "sites": 1}, "below_conduction_edge_in_hse06_ev": {"mean": -0.66, "sites": 1}, "above_valence_edge_by_site_in_hse06_ev": [null, null, null, null, 2.87, null], "notes_on_hse06": ["At 5 of the 6 sites there is no value, as a carrier lay away from the defect, the orbital nearest the gap wasn't the defect's, the changed state wasn't found on it, or a calculation failed. Any mean leaves such sites out.", "At 1 of the 6 sites it lies within the conduction band."]}, {"from_charge": "0", "to_charge": "+1", "above_valence_edge_in_hse06_ev": {"mean": 0.16, "standard_deviation": 0.14, "sites": 5}, "below_conduction_edge_in_hse06_ev": {"mean": 1.97, "standard_deviation": 0.25, "sites": 5}, "above_valence_edge_by_site_in_hse06_ev": [0.21, null, 0.16, 0.09, -0.02, 0.36], "notes_on_hse06": ["At 1 of the 6 sites there is no value, as a carrier lay away from the defect, the orbital nearest the gap wasn't the defect's, the changed state wasn't found on it, or a calculation failed. Any mean leaves such sites out.", "At 1 of the 6 sites it lies within the valence band."]}, {"from_charge": "−1", "to_charge": "0", "above_valence_edge_in_hse06_ev": {"mean": 1.21, "standard_deviation": 0.26, "sites": 6}, "below_conduction_edge_in_hse06_ev": {"mean": 0.91, "standard_deviation": 0.36, "sites": 6}, "above_valence_edge_by_site_in_hse06_ev": [1.1, 1.2, 0.8, 1.31, 1.24, 1.6]}], "u_by_charge_in_hse06_ev": {"+1": {"mean": 0.68, "sites": 1}, "0": {"mean": 1.21, "standard_deviation": 0.34, "sites": 6}}, "states_in_hse06": [{"charge": "+2", "sites_by_where_its_carriers_lie": null, "sites_where_it_is_the_lowest_of_the_charges_tried_somewhere_in_the_gap": 5, "sites_where_the_lowest_charge_is_unknown_as_one_has_no_energy": 1, "sites_by_unpaired_electrons": null, "sites_by_element_with_most_spin": null, "sites_with_a_new_bond_between_anions": null, "spin_on_the_added_Mn_where_the_state_has_unpaired_electrons": null, "bonds_of_the_added_Mn": null, "formation_energy_in_r2scan_ev": null}, {"charge": "+1", "sites_by_where_its_carriers_lie": {"on or beside the defect": 6}, "sites_where_it_is_the_lowest_of_the_charges_tried_somewhere_in_the_gap": 4, "sites_where_the_lowest_charge_is_unknown_as_one_has_no_energy": 1, "sites_by_unpaired_electrons": {"3": 6}, "sites_by_element_with_most_spin": {"Mn": 6}, "spin_on_the_added_Mn_where_the_state_has_unpaired_electrons": {"mean": 3.02, "standard_deviation": 0.06, "sites": 6}, "bonds_of_the_added_Mn": {"O": {"mean_number": 6.0, "mean_length_angstrom": 1.95}}, "formation_energy_in_r2scan_ev": {"mean": -1.68, "standard_deviation": 0.27, "sites": 6}}, {"charge": "0", "sites_by_where_its_carriers_lie": {"on or beside the defect": 6}, "sites_where_it_is_the_lowest_of_the_charges_tried_somewhere_in_the_gap": 5, "sites_where_the_lowest_charge_is_unknown_as_one_has_no_energy": 1, "sites_by_unpaired_electrons": {"4": 6}, "sites_by_element_with_most_spin": {"Mn": 6}, "spin_on_the_added_Mn_where_the_state_has_unpaired_electrons": {"mean": 3.8, "standard_deviation": 0.02, "sites": 6}, "bonds_of_the_added_Mn": {"O": {"mean_number": 5.3, "mean_length_angstrom": 2.04}}, "formation_energy_in_r2scan_ev": {"mean": -0.36, "standard_deviation": 0.22, "sites": 6}}, {"charge": "−1", "sites_by_where_its_carriers_lie": {"on or beside the defect": 6}, "sites_where_it_is_the_lowest_of_the_charges_tried_somewhere_in_the_gap": 0, "sites_where_the_lowest_charge_is_unknown_as_one_has_no_energy": 1, "sites_by_unpaired_electrons": {"5": 6}, "sites_by_element_with_most_spin": {"Mn": 6}, "spin_on_the_added_Mn_where_the_state_has_unpaired_electrons": {"mean": 4.64, "standard_deviation": 0.02, "sites": 6}, "bonds_of_the_added_Mn": {"O": {"mean_number": 5.3, "mean_length_angstrom": 2.19}}, "formation_energy_in_r2scan_ev": {"mean": 1.97, "standard_deviation": 0.36, "sites": 3}}], "film": {"cells": 6, "atoms_in_a_cell": {"In": 42, "O": 63}, "atoms_of_all_its_cells_by_number_of_bonds_in_r2scan": {"In": {"4": 3, "5": 90, "6": 153, "7": 6}, "O": {"3": 90, "4": 288}}, "density_in_r2scan_rvv10_g_per_cm3": 7.04, "static_dielectric_constant_in_r2scan": 15.31, "electronic_dielectric_constant_in_r2scan": 4.63, "gap_in_hse06_ev": 2.12, "gap_in_r2scan_ev": 1.12, "cells_found_to_trap_one_hole_stably_with_nothing_added_in_hse06": "6 of 6", "level_of_that_hole_above_valence_edge_in_hse06_ev": {"mean": 0.68, "standard_deviation": 0.09, "sites": 6}, "cells_found_to_trap_one_electron_stably_with_nothing_added_in_hse06": "0 of 6"}, "run_times": ["a batch of r²SCAN relaxations in our DFT code, 112 runs (105 atoms): 16 to 936 s each on 16 vCPUs (AMD EPYC, Intel Xeon).", "a batch of r²SCAN single points in our DFT code, 6 runs (105 atoms): 11 to 14 s each on 16 vCPUs (AMD EPYC).", "a batch of HSE06 relaxations in our DFT code, 39 runs (105 atoms): 77 to 1,707 s each on 16 vCPUs (AMD EPYC).", "a batch of HSE06 single points in our DFT code, 12 runs (105 atoms): 35 to 1,176 s each on 16 vCPUs (AMD EPYC).", "a further HSE06 relaxation in our DFT code, 2 runs (105 atoms): 450 to 756 s each on 16 vCPUs (Intel Xeon).", "a further r²SCAN relaxation in our DFT code, 2 runs (105 atoms): 48 to 57 s each on 16 vCPUs (Intel Xeon)."]}